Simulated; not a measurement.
{"formula": "Mn2RhIr6", "space_group": "C2/m", "property": "relaxed structure and formation energy", "method": {"name": "r²SCAN", "program": "dft", "known_error": "On magnetic metals in our tests, it missed measured formation enthalpies by 0.08 eV per atom and volumes by 2% on average. Its competing phases and elements may have used any of our builds. Put on one zero, their energies agreed within 0.13 meV per atom in nine of ten, but about one magnetic run in fifty ended in another state."}, "notes": ["A learned potential took the relaxation's first steps, and DFT finished it. No distortion of lower symmetry was looked for, except any that an order of spins or orbitals brings, so the crystal may be unstable against one.", "The values with spin–orbit coupling rest on a further run, with no atom moved and the spins started along c. All the others leave it out.", "The hull is built from a list of measured and predicted phases of these elements, in the same method. Most of those were relaxed by a learned potential and then loosely by DFT, which in a few left the potential's cell as it was.", "In our tests the cohesive energies of 22 transition metals missed by 0.4 eV per atom on average, and a compound carries its elements' errors in proportion.", "The states at the Fermi level are averaged over about 0.1 eV.", "A label such as Ir1 counts that element's sites, in the structure's order.", "The formation energy is relative to antiferromagnetic δ-Mn (lower in r²SCAN than its usual form), fcc Rh and fcc Ir.", "Our list of phases has no other structure of this formula, so none was compared.", "r²SCAN can give a metal moments that are too large, or that the real one lacks, and can choose the wrong order."], "values": {"formation_energy_eV_per_atom": -0.2, "energy_above_hull_meV_per_atom": 27, "cohesive_energy_eV_per_atom": 6.27, "band_gap_eV": 0.0, "states_at_fermi_level_per_eV_per_atom": 0.88, "unenhanced_sommerfeld_coefficient_mJ_per_K2_per_mol_of_atoms": 2.08, "density_g_per_cm3": 18.03, "volume_Å3_per_atom": 13.98, "magnetic_order": "antiferromagnetic", "kind_of_order_is_decided_in_this_method": true, "net_moment_μB_per_formula_unit": 0.0, "formation_energy_with_spin_orbit_eV_per_atom": -0.207, "band_gap_with_spin_orbit_eV": 0.0, "states_at_fermi_level_with_spin_orbit_per_eV_per_atom": 0.88, "dimensions_of_bonding": 3, "is_polar": false, "nearest_neighbours_Å": {"Ir–Ir": 2.64, "Mn–Rh": 2.68}, "neighbours": {"Mn": "2 Rh at 2.68 Å, 9 Ir (3 at 2.69, 4 at 2.71 and 2 at 2.72 Å) and 1 Mn at 2.77 Å [cuboctahedron]", "Rh": "4 Mn at 2.68 Å and 8 Ir (2 at 2.70, 4 at 2.72 and 2 at 2.75 Å) [cuboctahedron]", "Ir1": "7 Ir at 2.64 to 2.73 Å, 4 Mn (2 at 2.69 and 2 at 2.71 Å) and 1 Rh at 2.75 Å [cuboctahedron]", "Ir2": "8 Ir at 2.66 to 2.73 Å, 1 Rh at 2.70 Å and 3 Mn (2 at 2.71 and 1 at 2.72 Å) [cuboctahedron]", "Ir3": "8 Ir at 2.66 to 2.73 Å, 2 Mn at 2.69 and 2.72 Å and 2 Rh at 2.72 Å [cuboctahedron]"}, "shortest_distances_of_other_pairs_Å": {"Rh–Rh": 3.8}, "lowest_mixture_of_other_formulas": [{"formula": "MnIr7", "space_group": "Fm-3m", "share_of_atoms": 0.518, "formation_energy_eV_per_atom": -0.144, "structure_is_from": "Alexandria"}, {"formula": "MnIr", "space_group": "P4/mmm", "share_of_atoms": 0.315, "formation_energy_eV_per_atom": -0.471, "structure_is_by_analogy": true}, {"formula": "Rh2Ir", "space_group": "Immm", "share_of_atoms": 0.167, "formation_energy_eV_per_atom": -0.025, "structure_is_from": "Alexandria"}], "energy_above_that_mixture_meV_per_atom": 27}, "structure": {"cell": {"a": 11.518, "b": 3.802, "c": 6.067, "beta": 108.76}, "sites": [["Mn", "4i", 0.4446, 0, 0.6712], ["Rh", "2a", 0, 0, 0], ["Ir", "4i", 0.1097, 0, 0.6592], ["Ir", "4i", 0.2229, 0, 0.3295], ["Ir", "4i", 0.3319, 0, 0.003]], "relaxed_in": "r²SCAN", "before_relaxation": {"source": "a calculated one from the Alexandria database", "space_group": "C2/m", "cell": {"a": 11.541, "b": 3.816, "c": 6.076, "beta": 108.72}, "sites": [["Mn", "4i", 0.4439, 0, 0.6719], ["Rh", "2a", 0, 0, 0], ["Ir", "4i", 0.1096, 0, 0.6598], ["Ir", "4i", 0.2219, 0, 0.3329], ["Ir", "4i", 0.3337, 0, 0.0015]]}}, "run_times": {"relaxation_and_ground_state": ["The learned potential PET-OMat, first guess at the structure, which DFT may not use (9 atoms): 6 s on 4 vCPUs (Intel Xeon).", "r²SCAN single point (9 atoms, 72 k-points, spin-polarised): 15 s on 4 vCPUs (AMD EPYC).", "r²SCAN single point, 17 runs (spin-polarised): from 10 s (9 atoms, 432 k-points, light settings) to 41 s (18 atoms, 240 k-points, light settings) on 16 vCPUs, summing to 6.0 min.", "r²SCAN relaxation, 5 runs (spin-polarised): from 23 s (18 atoms, 180 k-points, 5 steps) to 59 s (9 atoms, 784 k-points, 3 steps) on 16 vCPUs, summing to 2.8 min.", "r²SCAN single point with band energies (18 atoms, 432 k-points, bands at 253 k-points, spin-polarised): 88 s on 16 vCPUs (AMD EPYC).", "r²SCAN single point with density of states (18 atoms, 108 k-points, 864-point k-mesh for the density of states, spin-polarised): 44 s on 16 vCPUs (AMD EPYC).", "r²SCAN+SOC single point with density of states (18 atoms, 108 k-points, 864-point k-mesh for the density of states): 3.0 min on 16 vCPUs (AMD EPYC).", "Together these used 3.7 vCPU-hours."]}}